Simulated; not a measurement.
{"property": "how strain changes a hop's barrier", "host": "β-Si3N4", "formula": "Si3N4", "defect": "an interstitial K", "symbol": "K_i", "method": "Plane-wave PAW DFT, in a supercell of 168 sites with one k-point away from Γ, Gaussian smearing of 0.01 eV and no symmetry, at 0 K and without vibrations, dispersion or spin–orbit coupling. The starts are the lowest form and the highest saddle of the lowest path for long-range travel that a search with elastic bands had found in r²SCAN, without strain and with an older build. r²SCAN relaxed the atoms to 0.005 eV/Å without strain, and to 0.01 at each strain of the series. The saddle, to twice those forces, came from a minimum-mode search that tested its curvature and order once but not its ends, and was mostly followed by relaxations across that mode and our own Newton steps along it. HSE06 and PBEsol each moved the atoms again, without strain. Each method has its own lattice and elastic constants, and its cutoff's middle is 570 eV in r²SCAN, 510 eV in HSE06 and 510 eV in PBEsol. Each relaxed cell was searched for lower electronic states. A strained one starts from the unstrained structure and magnetic order, so another form may come lower under strain. Dipoles come from the stress less the perfect supercell's, averaged over the defect's own symmetry. Charged formation energies have Kumagai and Oba's correction, with r²SCAN's static permittivity and its slope in the strain. Their dipoles take the band edge's own slope, in place of the program's estimated offset. A barrier is a plain difference of energies.", "known_error": "This kind missed its check against measurements. The main methods missed five measured migration volumes, all small, by 93% of their mean size on average. Only one was in a host with a gap, germanium, where r²SCAN has the right sign but over twice the size. No saddle's anisotropy was checked. A migration volume can depend on the supercell's size, mostly in oxides and Ge. In r²SCAN a larger supercell changed 13 of 77 migration volumes by over 10% and 0.5 Å³, with a median of 19% among those. Ten of them were among the 32 in oxides, and two among the five in Ge.", "definitions": "Strain and stress are positive in tension. The conventional cell's a lies along x and its b in the plane of x and y, and tensors are listed as xx, yy, zz, yz, xz and xy. The elastic dipole is minus the formation energy's slope in the strain, with the atoms' chemical potentials fixed. The relaxation volume is that energy's slope in the pressure, where 1 Å³ is 6.24 meV/GPa. It's the crystal's change of volume at a fixed number of sites. An atom's listed neighbours are only its nearest, and may leave out bonds that are over about a tenth longer. A charged defect's values depend on where its electrons go, and have the Fermi level tied to the valence band's top unless they name the conduction band. Where a strain splits either edge, dipoles and slopes take its mean. The barrier is the saddle's energy over the lowest form's, which needn't lie beside it, and leaves out the defect's formation. The migration dipole is the saddle's less the mean over the lowest form's orientations, and a positive migration volume means that pressure raises the barrier. Under biaxial strain the crystal is a film on the named plane with a free face, and under uniaxial stress a bar along the named direction with free sides, both by linear elasticity.", "notes": ["This charge needn't be the stable one at a given Fermi level.", "Without strain, one such path runs only along one line, or any equivalent one, and the search found none as low that spreads further."], "host_crystal": {"space_group": "P6_3/m", "a_b_c_Å": {"r²SCAN": [7.605, 7.605, 2.906], "HSE06": [7.598, 7.598, 2.903], "PBEsol": [7.624, 7.624, 2.91]}, "volume_per_atom_Å3": {"r²SCAN": 10.4, "HSE06": 10.36, "PBEsol": 10.46}, "bulk_modulus_GPa": {"r²SCAN": 254, "HSE06": 257, "PBEsol": 241}, "elastic_constants_in_r²SCAN_GPa": {"C11": 436, "C12": 197, "C13": 113, "C33": 569, "C44": 109, "C66": 120}, "band_gap_eV": {"r²SCAN": 4.99, "HSE06": 5.78, "PBEsol": 4.18}, "gap_under_pressure_meV_per_GPa": {"r²SCAN": 14.4, "HSE06": 13.8, "PBEsol": 13.3}}, "lowest_form": {"charge": 1, "net_spin_μB": 0, "structure_in_r²SCAN": {"point_group_within_0.1_Å": "-6", "in_words": "One K lies between the sites, with 3 N at 2.50 Å, 6 N at 2.78 Å, 3 Si at 2.78 Å and 6 Si at 3.10 Å.", "nearest_atoms_Å": ["K 0.00 0.00 0.00", "N 2.49 -0.18 0.00", "N -1.09 2.25 0.00", "N -1.41 -2.07 0.00", "Si -2.51 1.20 0.00", "N -2.38 0.20 -1.43", "Si 2.29 1.58 0.00", "N 1.36 1.96 -1.43", "Si 0.22 -2.77 0.00", "N 1.02 -2.16 -1.43", "N -2.38 0.20 1.43", "N 1.36 1.96 1.43", "N 1.02 -2.15 1.43", "Si 2.47 -1.16 -1.45", "Si -0.23 2.72 -1.46", "Si -2.25 -1.56 -1.46", "Si 2.47 -1.16 1.46", "Si -0.23 2.73 1.46", "Si -2.25 -1.56 1.46"]}, "Bader_charges_and_volumes_in_r²SCAN": "K +0.74 e and 14.1 Å³; the perfect host's N -2.41 e and 15.9 Å³; the perfect host's Si +3.22 e and 3.1 Å³", "elastic_dipole_eV": {"r²SCAN": [14.1, 14.1, -2.1, 0.0, 0.0, 0.0], "HSE06": [13.8, 13.8, -2.2, 0.0, 0.0, 0.0], "PBEsol": [12.4, 12.4, -2.2, 0.0, 0.0, 0.0]}, "relaxation_volume_Å3": {"r²SCAN": 5.7, "HSE06": 5.5, "PBEsol": 5.3}, "relaxation_volume_with_the_Fermi_level_at_the_conduction_band_Å3": {"r²SCAN": 8.0, "HSE06": 7.8, "PBEsol": 7.4}}, "saddle": {"charge": 1, "net_spin_μB": 0, "structure_in_r²SCAN": {"point_group_within_0.1_Å": "-3", "in_words": "One K lies between the sites, with 6 N at 2.56 Å and 6 Si at 2.87 Å.", "nearest_atoms_Å": ["K 0.00 0.00 0.00", "N -1.39 -2.03 0.71", "N 1.07 -2.22 -0.71", "N -2.46 0.19 -0.71", "N 2.46 -0.19 0.71", "N 1.39 2.03 -0.71", "N -1.07 2.22 0.71", "Si -2.28 -1.57 -0.73", "Si -2.50 1.19 0.73", "Si 2.50 -1.19 -0.73", "Si -0.22 2.76 -0.73", "Si 2.28 1.57 0.73", "Si 0.22 -2.76 0.73"]}, "Bader_charges_and_volumes_in_r²SCAN": "K +0.75 e and 14.2 Å³", "elastic_dipole_eV": {"r²SCAN": [14.6, 14.6, -2.7, 0.0, 0.0, 0.0], "HSE06": [14.4, 14.4, -2.8, 0.0, 0.0, 0.0], "PBEsol": [13.0, 13.0, -2.7, 0.0, 0.0, 0.0]}, "relaxation_volume_Å3": {"r²SCAN": 5.9, "HSE06": 5.7, "PBEsol": 5.4}, "relaxation_volume_with_the_Fermi_level_at_the_conduction_band_Å3": {"r²SCAN": 8.2, "HSE06": 7.9, "PBEsol": 7.5}}, "hop": {"largest_moves_between_its_ends": "K by (0.0, 0.0, 1.4) Å", "barrier_eV": {"r²SCAN": 0.1, "HSE06": 0.09, "PBEsol": 0.1}, "migration_dipole_eV": {"r²SCAN": [0.6, 0.6, -0.6, 0.0, 0.0, 0.0], "HSE06": [0.6, 0.6, -0.6, 0.0, 0.0, 0.0], "PBEsol": [0.6, 0.6, -0.6, 0.0, 0.0, 0.0]}, "migration_volume_Å3": {"r²SCAN": 0.1, "HSE06": 0.1, "PBEsol": 0.1}, "slopes_of_the_barrier": {"meV_per_%_of_biaxial_strain": {"(0 0 1)": {"r²SCAN": -14, "HSE06": -14, "PBEsol": -14}}, "meV_per_%_of_strain_under_uniaxial_stress": {"[1 0 0]": {"r²SCAN": -4, "HSE06": -4, "PBEsol": -4}}}, "classical_rates_with_an_assumed_prefactor_of_1e13_per_s": {"at_400_°C": "A method's barrier is under 3 kT, so such a rate doesn't apply.", "at_1000_°C": "A method's barrier is under 3 kT, so such a rate doesn't apply."}}, "agreement_of_the_methods": "Each of the defect's volumes and slopes has 3 methods. Of the 5 that aren't close to zero, they agree on every sign, and their range is a median 8% of the largest size.", "series_in_r²SCAN": {"hydrostatic_pressure": {"volume_change_%": [-1.5, 0.0, 1.5], "pressure_GPa": [3.93, 0.0, -3.69], "lowest_form": {"mean_distance_from_K_to_its_9_nearest_N_Å": [2.674, 2.686, 2.698]}, "saddle": {"mean_distance_from_K_to_its_6_nearest_N_Å": [2.554, 2.563, 2.573]}, "barrier_eV": [0.099, 0.096, 0.093]}, "biaxial_strain_on_(0 0 1)": {"strain_%": [-2.0, -1.0, 0.0, 1.0, 2.0], "stress_GPa": [-12.22, -6.0, 0.0, 5.76, 11.26], "volume_change_per_unit_strain": 1.6, "lowest_form": {"mean_distance_from_K_to_its_9_nearest_N_Å": [2.648, 2.667, 2.686, 2.705, 2.725]}, "saddle": {"mean_distance_from_K_to_its_6_nearest_N_Å": [2.528, 2.546, 2.563, 2.581, 2.599]}, "barrier_eV": [0.128, 0.111, 0.096, 0.083, 0.072]}, "uniaxial_stress_along_[1 0 0]": {"strain_%": [-1.0, 0.0, 1.0], "stress_GPa": [-3.38, 0.0, 3.43], "volume_change_per_unit_strain": 0.46, "lowest_form": {"mean_distance_from_K_to_its_9_nearest_N_Å": [2.681, 2.686, 2.692]}, "saddle": {"mean_distance_from_K_to_its_6_nearest_N_Å": [2.558, 2.563, 2.568]}, "barrier_eV": [0.101, 0.096, 0.093]}}, "run_times": ["r²SCAN relaxation and search for lower states of the perfect supercell, in the DFT code (168 atoms): 95 s on 8 vCPUs (AMD EPYC).", "r²SCAN relaxation and search for lower states, in the DFT code (169 atoms): 110 s on 8 vCPUs (AMD EPYC).", "r²SCAN relaxations and searches for lower states under strain of the perfect supercell, in the DFT code, 3 runs (168 atoms): 158 to 314 s each on 8 vCPUs (AMD EPYC).", "r²SCAN relaxations and searches for lower states under strain, in the DFT code (169 atoms): 1,393 s on 8 vCPUs (Intel Xeon).", "r²SCAN saddle search and search for lower states, in the DFT code (169 atoms): 636 s on 8 vCPUs (Intel Xeon).", "r²SCAN saddle searches and searches for lower states under strain, in the DFT code (169 atoms): 611 s on 8 vCPUs (AMD EPYC).", "HSE06 relaxation and search for lower states of the perfect supercell, in the DFT code (168 atoms): 25 s on one H200.", "HSE06 relaxation and search for lower states, in the DFT code (169 atoms): 31 s on one H200.", "HSE06 saddle search and search for lower states, in the DFT code (169 atoms): 21 s on one H200.", "PBEsol relaxation and search for lower states of the perfect supercell, in the DFT code (168 atoms): 61 s on 8 vCPUs (AMD EPYC).", "PBEsol relaxation and search for lower states, in the DFT code (169 atoms): 116 s on 8 vCPUs (Intel Xeon).", "PBEsol saddle search and search for lower states, in the DFT code (169 atoms): 78 s on 8 vCPUs (Intel Xeon)."]}